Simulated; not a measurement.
{"formula": "MgHg2S3", "space_group": "Imm2", "property": "point defect", "of": {"defect": "interstitial Hg"}, "method": {"name": "r²SCAN+rVV10 supercell at one k-point, searched from several starting structures in PBEsol, corrected for its size, and set against HSE06's band edges", "program": "VASP 6.6.1, with our DFT code for the band edges and the permittivity, and pydefect 0.10.1 for the correction"}, "notes": ["Charges from +2 to 0 were calculated, in a supercell of 48 atoms whose images lie 10.1 Å apart. There, at one mean-value k-point, away from Γ, VASP relaxed 17 defect structures with PBEsol, and then, with r²SCAN+rVV10, the best at each charge that the defect held. A relaxation stops, often at its first step in the second functional, once it is predicted to gain under 4 meV more in the first or 8 meV in the second, and that gain is counted. One that runs out of steps may have up to 50 meV left. The size correction (after Kumagai and Oba) uses a static permittivity of 13.0 to 15.6 by axis.", "Only its likeliest places were calculated, so a lower one may have been missed. Only the nearest neighbours are listed, so longer bonds may be left out.", "The remaining notes are on the crystal's structure and ground state.", "Without spin–orbit coupling, a narrow gap in r²SCAN+rVV10 of a compound of Sb, Te, Hg or Tl can be too wide as well as too narrow."], "caution": "Some of these results are doubtful; see the notes after them.", "structure": {"cell": {"a": 4.125, "b": 12.313, "c": 5.781}, "sites": [["Mg", "2a", 0, 0, 0], ["Hg", "4d", 0, 0.3348, 0.0057], ["S", "2b", 0, 0.5, 0.2739], ["S", "4d", 0, 0.161, 0.2455]], "relaxed_in": "r²SCAN+rVV10", "starting_structure": "a calculated one from the Alexandria database"}, "values": {"host_band_gap_eV": 1.54, "stable_charges": [2, 1, 0], "further_charges_may_be_stable": true, "transition_levels": [{"charges": "+2/+1", "above_valence_band_eV": 1.5, "below_conduction_band_eV": 0.04, "kind": "shallow donor"}, {"charges": "+1/0", "above_valence_band_eV": 1.53, "below_conduction_band_eV": 0.01, "kind": "shallow donor"}], "formation_energy_with_fermi_level_at_valence_band_top_eV": {"+2": -0.93, "+1": 0.57, "0": 2.1}, "formation_energy_with_fermi_level_in_mid_gap_eV": 0.61, "growth_for_these_energies": {"favours_the_defect": "most", "chemical_potentials_from_elements_at_0_K_eV": {"Hg": 0.0}, "in_equilibrium_with": ["the phases into which the crystal would decompose, in its place", "elemental Hg"]}, "opposite_growth": {"chemical_potentials_from_elements_at_0_K_eV": {"Hg": -0.47}, "in_equilibrium_with": ["the phases into which the crystal would decompose, in its place", "solid HgS from the Materials Project", "solid MgS from the Materials Project", "solid MgS₂ (structure by analogy)"], "adds_to_formation_energy_eV": 0.47}}, "ground_state": {"method": "r²SCAN+rVV10", "program": "our DFT code", "energy_above_hull_meV_per_atom": 54, "magnetic_order": "none"}, "notes_on_the_results": {"notes": ["Aligned by the mean electrostatic potential, HSE06's valence-band top lies 0.36 eV below r²SCAN+rVV10's, and its conduction-band bottom 0.25 eV above r²SCAN+rVV10's, whose gap is 0.93 eV with the supercell's settings. These values leave out spin–orbit coupling, which narrows the ground state's gap by 0.02 eV. Unless it is said below, a deep level stays put while those edges move, so its depth changes by that edge's shift.", "The level (+2/+1) is shallow: no deeper state of its electron was found by a search that began in PBEsol, and a hydrogen-like model with a calculated band mass of 0.15 free-electron masses binds it by roughly 0.041 eV. The level (+1/0) is shallow: no deeper state of its electron was found by a search that began in PBEsol, and a hydrogen-like model with a calculated band mass of 0.15 free-electron masses binds it by roughly 0.01 eV.", "At a charge of +2, it has 4 S at 2.48 to 2.72 Å, and one Mg atom has moved 2.9 Å away from it.", "At a charge of 0 it or the atoms near it can rearrange, but the best such structure that was found misses being stable by 0.58 eV where it comes nearest: it has 4 S at 2.77 to 2.86 Å, 4 Hg at 2.90 to 3.00 Å and 2 Mg at 3.00 Å.", "These energies put the crystal 54 meV per atom above its competing phases of other formulas, so it is taken as level with them, which narrows the chemical potentials' range or fixes them.", "No run was made at a negative charge, since the search stops where PBEsol shows no level of the defect's own for more electrons, so such a state isn't ruled out. At charges of +2 and 0, eight of the structures began with this Hg exchanged with a nearby Mg, or in a further void, between cations. Low-lying results were relaxed at neighbouring charges too. The promising ones were relaxed with r²SCAN+rVV10 too, and were to count only where they lay over 0.05 eV below the best other structure. In VASP's runs with r²SCAN+rVV10, those led to a lower structure than the rest of the search did, by 0.45 eV at +2. At +2 this Hg has taken the place of one Mg, and lies 0.26 Å from that site. So the defect is there really Hg on Mg's site, with an interstitial Mg 3.16 Å away. At +2 that Mg has 4 S at 2.42 to 2.45 Å. No barrier between the forms was calculated, so a higher one may persist, with other levels. With a shallow or a trapped carrier, the defect keeps the form that it has at the charge which binds that carrier. The distortions that might trap a carrier at +2 were sought only on the Hg and the atoms nearest it, which needn't include the displaced Mg. Once this Hg has the site of one Mg, and that atom lies about 4.5 Å away or more, the two are taken as separate defects, and aren't counted here. Those may together cost less.", "Where this defect's charge is +2, an atom has left its site, or a carrier lies some way off, so the defect has no clear centre. The size correction's point charge is then put at whichever of several places, among the defect's parts, makes the correction largest. One point charge describes so extended a defect only roughly, so that energy and its levels are less sure.", "With the Fermi level less than 0.46 eV above the valence-band top its energy is below zero, so it would form until it had pushed the Fermi level back. No growth is in equilibrium with so unstable a crystal. Its own atoms' chemical potentials are on average 0.05 eV higher than those that are used, and one element's may be many times that, which would shift the formation energies, but not the levels.", "Another form of this crystal is 1 meV per atom lower, so this one may be unstable to a distortion that this supercell can't hold."], "on_the_method": {"known_error": "This sort of defect wasn't checked systematically, but donors' levels deeper than 0.1 eV were 0.4 eV from measured ones on average, and anion vacancies' 0.6 eV; formation energies were 0.5 eV off for Schottky and Frenkel pairs, nearly all in halides, and a like calculation of neutral oxygen vacancies was 0.8 eV off."}}, "run_times": {"this_property": ["Our DFT code, r²SCAN single point, 2 runs (6 atoms): 4 s (64 k-points) and 12 s (243 k-points) on 4 vCPUs (Intel Xeon 6975P-C).", "Our DFT code, r²SCAN single point with band energies (6 atoms, 144 k-points, bands at 162 k-points): 7 s on 16 vCPUs (AMD EPYC).", "Our DFT code, r²SCAN single point with band energies (6 atoms, 144 k-points, bands at 4 k-points): 7 s on 4 vCPUs (Intel Xeon Platinum 8488C).", "Our DFT code, HSE06 single point (6 atoms, 135 k-points): 48 s on 16 vCPUs (AMD EPYC).", "Our DFT code, r²SCAN single point with band energies (6 atoms, 135 k-points, bands at 4 k-points): 10 s on 4 vCPUs (AMD EPYC).", "Our DFT code, r²SCAN DFPT Γ-point phonons, permittivity and Born charges with their ground state (6 atoms, 144 k-points, 972-point k-mesh for the density and further k-points of its own for the field's response): 58 s on 16 vCPUs (AMD EPYC).", "pydefect, finite-size charge corrections, 14 runs: 2 to 3 s each on 4 vCPUs, summing to 37 s.", "Its runs, timed or not, include those on the perfect crystal, and any on an element, but not those behind its hull of competing phases."]}}